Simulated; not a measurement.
{"formula": "K2NaVS4", "space_group": "Pmn2_1", "property": "spin–orbit splittings at the band edges", "method": {"name": "r²SCAN with spin–orbit coupling", "program": "dft", "known_error": "In our tests on 11 semiconductors with no atom heavier than tellurium, r²SCAN's split-off energies were typically 5% under the measured ones (in Carrier and Wei, arXiv:cond-mat/0403409), while its gaps are usually too narrow, and its spin splittings have had only one test against measurement (Sakano et al., arXiv:1205.3005)."}, "notes": ["The bands, and so the gap, were made self-consistent with spin–orbit coupling, with no atom moved.", "The remaining notes are on the crystal's structure and ground state.", "The gap in r²SCAN+rVV10 is typically 20 to 30% too narrow, by our tests."], "values": {"r²SCAN_gap_without_the_coupling_eV": 1.68, "r²SCAN_gap_with_the_coupling_eV": 1.68, "valence_top_at": "Γ", "conduction_bottom_at": "Γ", "valence_spin_splitting_meV": 0, "valence_spin_splitting_coefficient_α_eV_Å": "under 0.05", "conduction_spin_splitting_meV": 0, "conduction_spin_splitting_coefficient_α_eV_Å": "under 0.05"}, "structure": {"cell": {"a": 8.849, "b": 7.248, "c": 7.052}, "sites": [["K", "4b", 0.2491, 0.2103, 0], ["Na", "2a", 0, 0.7369, 0.0269], ["V", "2a", 0, 0.1985, 0.5305], ["S", "2a", 0, 0.041, 0.2715], ["S", "2a", 0, 0.999, 0.7548], ["S", "4b", 0.1999, 0.3639, 0.5522]], "relaxed_in": "r²SCAN+rVV10", "starting_structure": "a calculated one from the Alexandria database"}, "ground_state": {"method": "r²SCAN+rVV10", "program": "dft", "energy_above_hull_meV_per_atom": 62, "magnetic_order": "none"}, "notes_on_the_results": {"notes": ["Without the coupling, neither edge is a threefold level that lies clear of the other bands, so no split-off energy is given.", "Spins at the valence edge: the band's two branches lie within 1 meV of each other. Near Γ they have no splitting that is linear in k, or one with a coefficient under 0.05 eV Å. The fit gives about 0.005, which is too small to be resolved here.", "Spins at the conduction edge: the band's two branches lie within 1 meV of each other. Near Γ they have no splitting that is linear in k, or one with a coefficient under 0.05 eV Å."]}, "run_times": {"this_property": ["r²SCAN single point, 2 runs (16 atoms): 15 s (24 k-points) and 34 s (96 k-points) on 4 vCPUs (Intel Xeon).", "r²SCAN single point with band energies (16 atoms, 24 k-points, bands at 54 k-points): 14 s on 16 vCPUs (Intel Xeon).", "r²SCAN single point with band energies (16 atoms, 24 k-points, bands at 14 k-points): 24 s on 4 vCPUs (Intel Xeon).", "r²SCAN+SOC single point with band energies (16 atoms, 24 k-points, with a search for the band edges over many further k-points): 95 s on 16 vCPUs (Intel Xeon).", "Together these used 34 vCPU-minutes."]}}